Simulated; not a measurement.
{"series": "Co(0001) | 7 atomic planes of Ta-terminated rock-salt TaN(111) | another conductor", "what_changes": "that conductor, and with it the match of the lattices", "about": "These values are gathered from the members' own records, and the series may have further members that aren't given here. A pair of members is compared in the methods that have both. The methods disagree on it if two put it in opposite orders, each by more than any stated margin, and it's otherwise too close to tell if one is within that margin. Signs are counted likewise. A percentage is null where the mean size is within the margin. Agreement between methods doesn't show that they're right.", "quantities": [{"quantity": "the specific resistance at 300 K, in fΩ m²", "methods_and_checks": ["Landauer transmission at zero bias between perfect leads, by plane-wave DFT, with every method on one structure. The value is 1/G − (1/G₁ + 1/G₂)/2, where G₁ and G₂ are the ballistic conductances of the two leads alone. In a magnet each spin's resistance is found alone, and the two are combined in parallel. This method missed its lab check. On sharp joins of 27 pairs of elemental metals, the main method differed from the resistances measured in cold, mostly sputtered multilayers by a factor of 1.8 on average, with 16 too high, and several off by over threefold. A magnet counted by a quarter of the sum of its two spins' resistances. Without the 4 pairs that mix most in those samples the mean factor was 1.6. Where two pairs' measurements differ by over 75%, it ordered them rightly 83% of the time. Through a layer of h-BN it was many orders of magnitude under the one measurement, whose transferred sheet may not have been in clean contact. We found no usable measurement for a conducting liner, a residue or a compound's join."], "members": [{"member": "Cu(111)"}, {"member": "Co(0001)"}]}, {"quantity": "the work of adhesion (the least, where several interfaces were parted), in J/m²", "methods_and_checks": ["Plane-wave DFT, at 0 K, with the other methods as single points. Works of adhesion missed our lab check, on 12 similar pairs, nearly all with Cu. Clean cells at 0 K differed from the measurements, most of which were made hot, by 99% of their size on average (10 too high)."], "members": [{"member": "Cu(111)"}, {"member": "Co(0001)"}]}]}